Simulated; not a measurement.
{"material": "amorphous Fe₅₆Nb₁₆Si₁₆P₁₂", "nominal_atomic_percent": {"Fe": 56.0, "Nb": 16.0, "P": 12.0, "Si": 16.0}, "how_its_cells_were_made": "The learned potential PET-OMat-S 1.0 cooled 4 melts of about 100 atoms (starting temperature 1700 to 2000 K) at 18 to 22 K/ps, with its pressure corrected to DFT's, to 45% of their starting temperature, and then to 300 K in a few ps. VASP, in r²SCAN at one k-point, with collinear spin from a ferromagnetic start, then relaxed each glass's atoms and volume at 0 K. So fast a quench leaves more disorder than a real glass has, and the composition may really crystallise or unmix.", "cell": "Number 3 of 4. One cell's values scatter about the glass's.", "atoms_in_the_cell": {"Fe": 56, "Nb": 16, "P": 12, "Si": 16}, "structure": {"method": "A learned potential's quench, relaxed in r²SCAN by VASP.", "cubic_cell_side_angstrom": 10.865, "positions_angstrom": {"Fe": [[1.59, 2.11, 9.96], [5.0, 7.88, 6.34], [8.74, 4.2, 6.8], [10.57, 9.58, 2.94], [10.19, 3.83, 9.25], [2.76, 5.89, 10.16], [9.32, 6.8, 0.84], [9.76, 4.8, 4.44], [9.43, 8.35, 7.07], [8.91, 2.78, 2.53], [4.76, 5.5, 6.59], [2.87, 0.35, 8.22], [1.34, 4.87, 3.95], [6.56, 10.79, 0.36], [5.45, 8.89, 1.71], [6.15, 8.81, 9.88], [10.27, 0.89, 9.82], [7.64, 4.06, 9.01], [0.64, 2.68, 2.96], [9.87, 0.16, 7.12], [8.75, 4.37, 0.54], [7.34, 7.5, 2.64], [0.29, 5.34, 0.01], [6.5, 1.39, 4.48], [8.09, 5.21, 2.64], [8.44, 8.01, 9.42], [4.98, 2.13, 0.87], [0.59, 6.8, 2.44], [0.52, 2.26, 7.78], [5.14, 4.85, 9.11], [2.73, 5.9, 7.82], [0.43, 0.72, 1.35], [5.61, 10.1, 5.21], [0.84, 9.95, 8.33], [2.62, 8.23, 7.57], [3.72, 9.25, 3.96], [10.65, 7.21, 4.81], [3.12, 6.89, 2.41], [3.68, 3.32, 10.2], [0.95, 9.26, 5.8], [7.62, 0.24, 8.93], [3.86, 4.98, 3.68], [3.76, 1.09, 5.33], [2.43, 8.72, 9.76], [8.17, 2.11, 10.56], [5.88, 2.17, 9.33], [7.59, 8.24, 5.4], [1.75, 2.71, 5.29], [8.94, 0.23, 1.08], [4.61, 7.12, 8.78], [4.44, 5.11, 0.83], [2.66, 1.55, 1.28], [7.48, 2.02, 6.6], [0.24, 7.22, 9.19], [7.76, 10.62, 6.08], [4.95, 3.15, 5.22]], "Nb": [[4.69, 0.35, 2.74], [9.94, 2.08, 5.36], [6.74, 6.43, 0.14], [4.23, 0.05, 10.47], [1.69, 0.37, 3.78], [2.77, 6.95, 5.23], [2.52, 9.51, 1.5], [10.63, 9.13, 0.24], [6.63, 5.64, 4.93], [2.18, 4.19, 1.45], [6.02, 3.64, 2.71], [3.24, 2.92, 7.61], [7.11, 6.41, 7.8], [0.54, 4.8, 6.71], [5.43, 0.73, 7.27], [7.67, 10.03, 3.24]], "P": [[9.39, 7.77, 2.95], [9.0, 5.83, 9.61], [8.85, 6.31, 5.97], [2.91, 4.55, 5.75], [1.53, 7.28, 0.46], [1.64, 10.81, 10.4], [1.57, 4.25, 9.1], [9.54, 9.78, 8.97], [7.79, 3.39, 4.63], [0.75, 7.29, 6.93], [10.01, 0.81, 3.23], [10.49, 4.67, 2.17]], "Si": [[1.35, 0.66, 6.37], [4.19, 7.68, 0.2], [10.52, 2.76, 0.51], [6.06, 3.72, 7.29], [5.64, 8.04, 4.06], [7.03, 1.42, 2.0], [7.88, 8.84, 0.77], [1.56, 8.54, 3.67], [3.32, 2.59, 3.34], [5.51, 6.21, 2.51], [3.3, 9.84, 6.14], [4.44, 9.39, 8.34], [9.67, 9.8, 5.07], [9.05, 2.16, 8.18], [6.37, 3.85, 0.08], [6.86, 9.06, 7.6]]}}, "density": {"method": "The volume that VASP's r²SCAN gave after the learned potential's quench.", "known_error": "Against 31 measured amorphous metals it was 3% high on average, and its root-mean-square error in a change was 9%.", "g_per_cm3": 7.04}}